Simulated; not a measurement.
{"property": "capture of carriers at a defect's level", "host": "α-Al₂O₃", "formula": "Al2O3", "space_group": "R-3c", "defect": "Si on a site of Al next to Y on a site of Al", "symbol": "Si_Al–Y_Al", "level": "(-2/-3)", "series": ["Capture at the levels of Si_Al–Y_Al in α-Al₂O₃", "Capture at the (-2/-3) level of Si_Al in α-Al₂O₃, alone and with a neighbouring defect", "Capture at the (-2/-3) level of Y_Al in α-Al₂O₃, alone and with a neighbouring defect"], "method": "Every value is calculated by DFT, and not measured, in our plane-wave PAW DFT code. Each is under its method's name: the screened hybrid HSE06; DD-r²SCAN, which is r²SCAN with a share of 1/ε∞ = 0.322 of unscreened exact exchange; the middle-range hybrid HISS; or plain r²SCAN, whose gap is too narrow. The cell has 190 sites, on r²SCAN's lattice, with one mean-value k-point and smooth cutoffs centred on 510 eV (HSE06 and HISS) and 540 eV (DD-r²SCAN and r²SCAN). Each charge's start came from a search of many sites, shapes and spins in r²SCAN and HSE06, on an earlier build. HSE06 relaxed those starts. To find two states that a downhill path joins, one charge's structure is then given the other charge and relaxed. Each method relaxed both states at those spins, and followed each along the line through the minima, with closed shells kept unpolarised. Lower electronic states were searched for at both minima's structures, and not at the other points. The points take a looser SCF tolerance than the default, which moved a test's energy by under 0.2 meV. Where the carrier leaves its orbital on the defect, the difference of the two curves is extended as a straight line. Levels have Kumagai and Oba's correction (Phys. Rev. B 89, 195205), and count from that method's own band edges. The ions beyond the cell are added, as a second vibration that a point charge displaces, to the relaxation energies, Huang–Rhys factors, light, barriers and cross-sections. Cross-sections follow Alkauskas, Yan and Van de Walle (Phys. Rev. B 90, 075202), on each method's anharmonic curves. All take HSE06's electron–phonon coupling with the bands within 26 meV of the edge, uncorrected for the cell's charge, and a point charge's Sommerfeld factor at HSE06's harmonic mean mass. That analysis is by our own code. There is no spin–orbit coupling, dispersion term, vibrational entropy or narrowing of the gap by vibrations.", "lab_check": {"result": "This kind missed most of the marks that were set before it was compared with measurements. Only its levels passed. The figures are HSE06's, mostly for Si, Ge and GaN, and no gate oxide or silicon nitride was checked.", "levels": "Passed in HSE06 and DD-r²SCAN, and missed in the other two. 55 of 57 were found, and missed by 0.13 eV on average (10% of the gap), and by up to 0.67. DD-r²SCAN's missed by 0.13, HISS's by 0.18 and r²SCAN's by 0.28. Differences within a host missed by 0.14 eV, which is 90% of their mean size, though those over 0.2 eV had the right sign in 93% of pairs. The only three in oxides (Ga₂O₃ and ZnO) were all about 0.4 eV too shallow (34 to 71% of their depth). HSE06's gaps of GaN and AlN are 8% too narrow, and the other hybrids' 5 to 16% too wide. Oxides' gaps may be further off.", "relaxation_energies": "Missed. 20 were too large by 0.17 eV on average (53% of the measured mean), as an offset and not a factor, and the other hybrids' were larger still. In GaN about 0.07 eV of that comes from how the measured ones are defined. Changes within a host were good to 28%, and those over 0.1 eV had the right sign in 96% of pairs. Ten phonon energies were 37% too low, largely as they leave out the ions beyond the cell.", "light": "Missed. All 16 energies were too low, by 0.45 eV on average (17%; DD-r²SCAN's missed by 12% and HISS's by 11%) and by up to 1.3 in ZnO, though changes over 0.2 eV within a host all had the right sign. Ten widths in GaN were within 11% on average, but their order was unreliable.", "cross_sections": "Missed badly. 30 of 44 got a value. The 16 that release under three times their relaxation energy were off by a median factor of 10, and by up to 10⁵. The other 14 were off by a median factor of about 6,000, and by up to 10¹⁰ or more, nearly all too low, as were all 7 at attractive centres.", "barriers": "Missed. The cross-sections' own had a value for only 11, which missed by 0.02 eV on average, or as much as their size. Of the 16 classical barriers on the curves, 8 were under 0.1 eV, and the rest were 0.12 to 2.3 eV. So a high barrier or a small cross-section here doesn't show that the real capture is slow."}, "known_error": "A random sample, of 69 levels of 25 defects, was repeated in HSE06 in a cell about twice as large, at one k-point. In gaps over 2 eV the levels moved by 0.3% of the gap on average, the relaxation energies by 1.5% of their mean and the barriers by 5% of theirs. In narrower gaps those were 1.3%, 7% and 27%, the last mostly in a few cases. Cross-sections typically moved under twofold, but at worst by over 10⁵ (in Ge). By the later, fuller set of those repeats, about one in nine distances between the minima, and one in seven Huang–Rhys factors, moved by 10% or more. Searching 26 crossings in all coordinates changed their barriers by about 20% of their mean, and lowered 5 by over 0.1 eV. In a small cell, VASP's HSE06 repeated 172 sums of the two relaxation energies to 0.3% of their mean in the wider gaps, and to 0.5% in the narrower. In one more it ended in another electronic state, and was 55% higher. A barrier that rests on an extended curve is rough. Searching 61 defects again, with three times the random moves, found a lower state at 7 of their 183 stable charges (4%).", "definitions": "Q is the mass-weighted distance along the straight line from the higher charge's minimum (x = 0) to the lower's (x = 1). A charge's relaxation energy is its energy at the other's structure above its own minimum. Its phonon energy is from the cell's curvature along Q about that minimum, and its Huang–Rhys factor counts the phonons in its relaxation. A barrier on the curves is the least classical energy at which the two states meet, with the carrier at its band's edge. Tunnelling or a crossing off the line can make a real activation energy far lower, and a repulsive centre's field adds to it. Marcus's is (released − λ)²/4λ, for the mean relaxation energy λ, where the two are within twofold. A capture is inverted if it releases more than the final charge's relaxation energy. Light's energies are vertical ones, between the level and that band's edge. They're given where they lie in the gap and both charges keep the carrier on the defect, and don't show that it glows. A width is at half height, for a Gaussian. It takes one vibration along the line for all those in the cell, and so is narrower than they would give wherever soft and stiff ones both take part. A cross-section is for direct capture by many phonons alone, into one final structure, and is the coefficient over √(3kT/m), with the density-of-states mass. It leaves out capture through excited or hydrogen-like states, other vibrations, Auger capture and light, so a real one can be far larger. The carrier is taken to be in its band, though many oxides trap holes by themselves. A host's atom between the sites, with an empty site beside it, has sometimes just swung aside by about 1 Å, with its bonds whole. A small v is a vacancy.", "notes_with_values_in_HSE06_unless_they_name_another_method": ["Some of these results are doubtful; see the notes after them."], "band_gap_eV": {"HSE06": 8.11, "DD-r²SCAN": 10.15, "HISS": 9.45, "r²SCAN": 7.15}, "level_above_valence_band_eV": {"HSE06": 7.29, "DD-r²SCAN": 8.49, "HISS": 7.99, "r²SCAN": 6.64}, "distance_between_the_minima_u½Å": {"HSE06": 2.47, "DD-r²SCAN": 2.62, "HISS": 2.64, "r²SCAN": 2.42}, "longest_move_of_an_atom_Å": {"HSE06": 0.25, "DD-r²SCAN": 0.27, "HISS": 0.27, "r²SCAN": 0.23}, "part_of_each_relaxation_energy_from_ions_beyond_the_cell_eV": 0.39, "states": [{"charge": -2, "net_spin_μB": 1, "structure_in_HSE06": "One Si lies between the sites, with 3 O at 1.81 to 1.91 Å. One Y lies 0.36 Å from a 6-fold site of Al, with 7 O at 1.98 to 2.89 Å. A 6-fold site of Al is empty, 1.10 Å from the Si and 2.50 Å from the Y. Those two atoms are 2.94 Å apart.", "relaxation_energy_eV": {"HSE06": 1.48, "DD-r²SCAN": 1.63, "HISS": 1.63, "r²SCAN": 1.47}, "phonon_energy_meV": {"HSE06": 40, "DD-r²SCAN": 41, "HISS": 41, "r²SCAN": 41}, "Huang_Rhys_factor": {"HSE06": 31.0, "DD-r²SCAN": 34.0, "HISS": 34.0, "r²SCAN": 30.0}}, {"charge": -3, "net_spin_μB": 0, "structure_in_HSE06": "One Si lies 0.90 Å from a 6-fold site of Al, with 3 O at 1.91 to 1.99 Å and 1 Al at 2.38 Å. One Y lies 0.42 Å from a 6-fold site of Al, with 7 O at 1.98 to 2.89 Å. Those two atoms are 2.67 Å apart.", "relaxation_energy_eV": {"HSE06": 1.67, "DD-r²SCAN": 1.86, "HISS": 1.88, "r²SCAN": 1.61}, "phonon_energy_meV": {"HSE06": 43, "DD-r²SCAN": 43, "HISS": 43, "r²SCAN": 44}, "Huang_Rhys_factor": {"HSE06": 33.0, "DD-r²SCAN": 37.0, "HISS": 38.0, "r²SCAN": 31.0}}], "electron_capture": {"reaction": "Si_Al–Y_Al(-2) + e⁻ → Si_Al–Y_Al(-3)", "centre": "repulsive", "energy_released_eV": {"HSE06": 0.82, "DD-r²SCAN": 1.66, "HISS": 1.45, "r²SCAN": 0.51}, "barrier_on_the_curves_eV": {"DD-r²SCAN": 0.01, "HISS": 0.02}, "Marcus's_barrier_eV": {"HSE06": 0.09, "DD-r²SCAN": 0.0, "HISS": 0.01, "r²SCAN": 0.17}, "absorbed_light_that_frees_the_carrier_eV": {"HSE06": 2.3, "DD-r²SCAN": 3.29, "HISS": 3.08, "r²SCAN": 1.98}, "doubts_on_the_cross_section": "With the coupling at Si_Al–Y_Al(-2) instead, HSE06 gives 4.9e-19 cm².", "direct_multiphonon_cross_section_at_300_K_cm²": {"HSE06": 6e-21, "DD-r²SCAN": 2.1e-19, "HISS": 1.1e-19, "r²SCAN": 2.8e-22}, "its_range_among_the_hybrids_in_decades": 1.5, "in_HSE06": {"coupling_eV_per_u½Å": 0.013, "coupling_taken_at": "Si_Al–Y_Al(-3)", "Sommerfeld_factor_at_300_K": 0.00023, "coefficient_at_300_K_cm³_per_s": 1.1e-13, "cross_section_cm²": {"150 K": 1.9e-22, "450 K": 3.5e-20}, "its_activation_energy_near_300_K_eV": 0.12}}, "hole_capture": {"reaction": "Si_Al–Y_Al(-3) + h⁺ → Si_Al–Y_Al(-2)", "centre": "attractive", "energy_released_eV": {"HSE06": 7.29, "DD-r²SCAN": 8.49, "HISS": 7.99, "r²SCAN": 6.64}, "barrier_rests_on_an_extended_curve_in": "DD-r²SCAN and r²SCAN", "barrier_on_the_curves_eV": {"HSE06": "over 2.5", "DD-r²SCAN": "over 2.5", "HISS": "over 2.5", "r²SCAN": "over 2.5"}, "Marcus's_barrier_eV": {"HSE06": "over 2.5", "DD-r²SCAN": "over 2.5", "HISS": "over 2.5", "r²SCAN": "over 2.5"}, "emitted_light_eV": {"HSE06": 5.81, "DD-r²SCAN": 6.86, "HISS": 6.37, "r²SCAN": 5.17}, "its_width_at_0_K_eV": {"HSE06": 0.65, "DD-r²SCAN": 0.67, "HISS": 0.66, "r²SCAN": 0.65}, "doubts_on_the_cross_section": "In HSE06 the capture releases over three times its relaxation energy, where one vibration gives far too little, and other routes usually take over. An attractive centre often captures much faster through its hydrogen-like states.", "direct_multiphonon_cross_section_at_300_K_cm²": {"HSE06": "under 1e-24", "DD-r²SCAN": "under 1e-24", "HISS": "under 1e-24", "r²SCAN": "under 1e-24"}, "in_HSE06": {"coupling_eV_per_u½Å": 0.077, "coupling_taken_at": "Si_Al–Y_Al(-2)", "Sommerfeld_factor_at_300_K": 46.0}}, "agreement_between_methods": {"the_level_lies": {"in the gap's upper half": "HSE06, DD-r²SCAN, HISS and r²SCAN"}, "the_lower_barrier_on_the_curves_is": {"the electron's": "HSE06, DD-r²SCAN, HISS and r²SCAN"}, "the_electron's_capture_is": {"not inverted": "HSE06, DD-r²SCAN, HISS and r²SCAN"}, "the_hole's_capture_is": {"inverted": "HSE06, DD-r²SCAN, HISS and r²SCAN"}, "range_of_λ_among_the_hybrids_as_percent_of_its_mean": 10}, "atoms_in_HSE06": {"orbital_that_takes_the_carrier": "By Löwdin's projections at x = 0.5 and one k-point, which can make like atoms differ, it has 54% on Si1 (mostly p), 16% on Y1 (mostly d) and 5% on O2 (mostly p), and 1% on the half of the atoms that is furthest from the defect.", "bonds_and_near_distances_that_change_most_Å_from_-2_to_-3": ["O10–Al1 2.179 → 2.425", "Al1–O12 2.225 → 2.458", "Al1–O11 2.187 → 2.415", "O2–Si1 1.844 → 1.960", "O1–Si1 1.806 → 1.905", "O8–Y1 2.208 → 2.291"], "columns": "atom | place at x = 0, in Å from the defect's middle | move to x = 1, in Å | moments at x = 0 and 1, in μB | Bader charges likewise", "nearest_atoms": ["Si1 | 0.67 0.40 0.94 | -0.07 -0.01 -0.20 | 0.44 0.00 | 1.11 0.44", "Y1 | -1.38 -0.81 -0.79 | 0.08 0.03 0.07 | 0.10 0.00 | 2.17 2.08", "O1 | 2.46 0.29 0.70 | 0.05 -0.01 -0.01 | 0.04 0.00 | -1.75 -1.74", "O2 | -0.19 -1.24 0.95 | -0.05 -0.12 0.08 | 0.10 0.00 | -1.71 -1.68", "O3 | -0.11 2.12 0.71 | -0.03 0.11 0.01 | 0.08 0.00 | -1.75 -1.75", "O4 | -0.70 0.79 -1.74 | -0.06 -0.05 -0.14 | 0.04 0.00 | -1.61 -1.62", "O5 | 1.40 -0.93 -1.58 | 0.03 -0.02 -0.05 | 0.02 0.00 | -1.70 -1.70", "O6 | -0.83 -2.70 -1.52 | 0.00 0.00 0.00 | 0.00 0.00 | -1.67 -1.68", "O7 | 1.55 1.79 -1.61 | -0.02 0.00 -0.02 | 0.01 0.00 | -1.71 -1.71", "O8 | -3.46 -0.82 -1.52 | 0.02 0.02 0.00 | 0.00 0.00 | -1.68 -1.69", "O9 | -2.46 0.35 0.79 | -0.02 0.01 0.01 | 0.01 0.00 | -1.67 -1.68", "Al1 | 0.71 0.43 3.37 | 0.00 -0.02 -0.25 | 0.02 0.00 | 2.53 2.49", "O10 | -0.02 1.69 4.99 | -0.02 0.02 0.04 | 0.00 0.00 | -1.72 -1.72", "O11 | 2.18 0.41 4.99 | 0.02 0.00 0.03 | 0.00 0.00 | -1.72 -1.72", "O12 | -0.04 -0.86 5.02 | -0.01 -0.02 0.04 | 0.00 0.00 | -1.72 -1.72"]}, "curves_in_HSE06": {"columns": "x | Q in u½Å | the cell's energy in eV above its own minimum, of Si_Al–Y_Al(-2) | of Si_Al–Y_Al(-3). Brackets mark a point that the curve leaves out, as one charge's electrons are changing their state there or before it, and a dash one that wasn't obtained.", "points": ["-1.50 | -3.72 | 2.142 | –", "-1.06 | -2.62 | 1.374 | (3.547)", "-0.70 | -1.73 | 0.605 | (2.936)", "-0.35 | -0.86 | 0.148 | (2.143)", "0.00 | 0.00 | 0.000 | 1.276", "0.25 | 0.62 | 0.073 | 0.737", "0.50 | 1.24 | 0.285 | 0.333", "0.75 | 1.85 | 0.627 | 0.085", "1.00 | 2.47 | 1.088 | 0.000", "1.32 | 3.27 | 1.854 | 0.145", "1.66 | 4.10 | 2.856 | 0.607", "1.99 | 4.93 | 4.121 | 1.407", "2.34 | 5.79 | 5.741 | 2.607"]}, "host_crystal": {"primitive_cell_Å": ["-4.7596 0.0000 0.0000", "2.3798 -4.1219 0.0000", "-2.3798 1.3740 4.3321"], "supercell_matrix": [[-2, -3, -1], [0, 2, -1], [3, 0, -1]], "nearest_image_Å": 12.7, "means_over_directions_in_r²SCAN": {"optical_permittivity": 3.1, "static_permittivity": 10.1, "mean_longitudinal_optical_phonon_meV": 108}, "masses_of_one_band_and_valley_in_HSE06": {"electron": {"density_of_states": 0.38, "harmonic_mean": 0.38}, "hole": {"density_of_states": 2.1, "harmonic_mean": 0.9}}}, "notes_on_the_results": {"notes_with_values_in_HSE06_unless_they_name_another_method": ["In Si_Al–Y_Al(-2), Si has left its site.", "Si_Al–Y_Al(-2) is never the lowest charge (a negative U), by at least 0.44 eV: -1 and -3 are equal at 7.68 eV from the valence band's edge.", "This Si_Al–Y_Al(-3) lies 0.05 eV above the lowest that was found at that charge. The level between the two charges' lowest states is at 7.25 eV from the valence band's edge.", "When the lowest Si_Al–Y_Al(-3) was given a hole, it relaxed to a state 0.27 eV above the lowest Si_Al–Y_Al(-2)."]}, "run_times": ["HSE06 relaxation and search for lower electronic states in our DFT code, 4 runs (190 atoms): 23 to 63 s each on one H100.", "HSE06 in our DFT code: both charges' relaxations, the points of both curves, and the searches for lower electronic states (190 atoms): 186 s on one H100.", "HSE06 relaxation of the perfect supercell, and band edges in the primitive cell, in our DFT code (190 atoms): 22 s on one H200.", "HSE06 electron–phonon couplings with the band edges in our DFT code (190 atoms): 112 s on one H100.", "DD-r²SCAN in our DFT code: both charges' relaxations, the points of both curves, and the searches for lower electronic states (190 atoms): 249 s on one H100.", "DD-r²SCAN relaxation of the perfect supercell, and band edges in the primitive cell, in our DFT code (190 atoms): 14 s on one H200.", "HISS in our DFT code: both charges' relaxations, the points of both curves, and the searches for lower electronic states (190 atoms): 233 s on one H100.", "HISS relaxation of the perfect supercell, and band edges in the primitive cell, in our DFT code (190 atoms): 28 s on one H200.", "r²SCAN in our DFT code: both charges' relaxations, the points of both curves, and the searches for lower electronic states (190 atoms): 684 s on 32 vCPUs (Intel Xeon 6975P-C).", "r²SCAN relaxation of the perfect supercell, and band edges in the primitive cell, in our DFT code (190 atoms): 12 s on 32 vCPUs (AMD EPYC)."]}